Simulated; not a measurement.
{"formula": "Mg3Cu2", "space_group": "R-3", "property": "orbital make-up of the electronic states", "method": {"name": "r²SCAN, with Löwdin's projections of the states", "program": "our DFT code", "known_error": "In our tests on 61 crystals, our DFT code and VASP agreed within 0.05 eV on a centre and 1 point on a share nine times in ten, but another choice of orbitals often changes a share by 10 to 60% of itself, and typically moves a centre by 0.1 eV, or by 0.3 for an early metal's d and 0.7 for a metal's p."}, "notes": ["Our DFT code projects the states on free atoms' orbitals, made orthogonal by Löwdin's method, and our own script averages over energy, so counts and shares are approximate.", "A shell's centre is the mean energy of the middle 80% of its filled states, over all its element's atoms, and its marks are the means around their 10% and 90% points. Its count includes its share of the bonds, so a formally empty shell has one too.", "Energies are from the Fermi level, and states are counted down to −12 eV. A shell may have gaps between its marks, so its centre is a mean and needn't be a level. Weight in a distant band can pull a mark far out, and the centre too.", "Densities of states are of both spins, and are converged to about 5%, except beside narrow peaks and in dips. Those at the Fermi level are averaged over about 0.1 eV, so beside a steep edge they take in its tail."], "caution": "Some of these results are doubtful; see the notes after them.", "structure": {"cell": {"a": 7.824, "c": 14.786}, "sites": [["Mg", "3a", 0, 0, 0], ["Mg", "6c", 0, 0, 0.2112], ["Mg", "18f", -0.0011, 0.242, 0.5949], ["Cu", "18f", 0.0283, 0.6131, 0.5639]], "relaxed_in": "r²SCAN", "starting_structure": "a guess, made by putting other elements into a known structure and scaling its cell"}, "values": {"filled_shells": {"Cu 3d": {"electrons_per_atom": 9.9, "centre_eV": -3.3, "lower_mark_eV": -3.9, "upper_mark_eV": -2.7}}, "states_at_the_fermi_level_per_eV_per_atom": 0.33, "mean_states_per_eV_per_atom_in_ranges_from_the_fermi_level": {"−1.5 to 0 eV": 0.33, "−0.3 to 0 eV": 0.34, "0 to 0.3 eV": 0.31, "0 to 1.5 eV": 0.34}, "shares_at_the_fermi_level_percent": {"Cu 3d": 7, "the rest": 93}, "states_at_the_fermi_level_per_eV_per_atom_of_its_element": {"Cu 3d": 0.054}}, "ground_state": {"method": "r²SCAN", "program": "our DFT code", "energy_above_hull_meV_per_atom": 93, "magnetic_order": "none"}, "notes_on_the_results": {"notes": ["Within 1.5 eV of the Fermi level the density of states, per eV and atom and averaged over about 0.1 eV, is highest (0.37) at +0.45 eV. Within 1.5 eV of the Fermi level it is lowest (0.30) at +0.15 eV.", "The rest of the states lies in shells that aren't named, such as most elements' outer s, or in no orbital, as between the atoms. At the Fermi level it is so large that the named shells are a poor description. Most metals' empty p shells aren't projected on, so their neighbours' counts and shares take in part of that weight.", "The remaining notes are on the crystal's structure and ground state.", "Another structure of this formula, one from Alexandria in space group P4/mbm, lies 39 meV per atom below the crystal."]}, "run_times": {"this_property": ["Our DFT code, r²SCAN single point with density of states (15 atoms, 6×6×6 k-mesh, 11×11×11 k-mesh for the density of states): 54 s on 16 vCPUs (Intel Xeon)."]}}